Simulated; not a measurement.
{"formula": "K8Sb2Te", "space_group": "Immm", "property": "electric field gradients and quadrupole couplings", "method": {"name": "r²SCAN+rVV10", "program": "dft", "known_error": "In our tests on 74 crystals, 83 quadrupole couplings of various elements lay typically 10% from the measured ones, and within 25% four times in five, though small ones can be far off."}, "notes": ["The gradients are for atoms at rest. Vzz is the tensor's principal value of largest size. A coupling is the size of eQVzz/h, for the isotope's tabulated quadrupole moment Q (Stone, IAEA, INDC(NDS)-0833, 2021). A site's number counts its element's sites in the structure's order.", "Spin–orbit coupling is left out, which can move the gradients at and beside Sb and Te. In our tests it moved some heavy elements' by next to nothing, and Bi's in Bi₂Se₃ by over half.", "The remaining notes are on the crystal's structure and ground state.", "Without spin–orbit coupling, a narrow gap in r²SCAN+rVV10 of a compound of Sb, Te, Hg or Tl can be too wide as well as too narrow."], "caution": "Some of these results are doubtful; see the notes after them.", "structure": {"cell": {"a": 5.873, "b": 8.299, "c": 17.674}, "sites": [["K", "4g", 0, 0.2794, 0], ["K", "4i", 0, 0, 0.1819], ["K", "8l", 0, 0.2346, 0.3466], ["Sb", "4j", 0.5, 0, 0.3204], ["Te", "2b", 0, 0.5, 0.5]], "relaxed_in": "r²SCAN+rVV10", "starting_structure": "a calculated one from the Alexandria database"}, "values": {"sites": {"K1": {"Vzz_1e21_V_per_m2": -1.56, "asymmetry": 0.14, "isotope": "39K", "quadrupole_coupling_size_MHz": 2.27, "highest_NQR_line_MHz": 1.14}, "K2": {"Vzz_1e21_V_per_m2": 0.94, "asymmetry": 0.34, "isotope": "39K", "quadrupole_coupling_size_MHz": 1.37, "highest_NQR_line_MHz": 0.698}, "K3": {"Vzz_1e21_V_per_m2": -0.64, "asymmetry": 0.88, "isotope": "39K", "quadrupole_coupling_size_MHz": 0.931, "highest_NQR_line_MHz": 0.521}, "Sb": {"Vzz_1e21_V_per_m2": -5.55, "asymmetry": 0.11, "Vzz_axis": "along a", "isotope": "121Sb", "quadrupole_coupling_size_MHz": 72.8, "highest_NQR_line_MHz": 21.8}, "Te": {"Vzz_1e21_V_per_m2": 8.97, "asymmetry": 0.28}}}, "ground_state": {"method": "r²SCAN+rVV10", "program": "dft", "energy_above_hull_meV_per_atom": 2, "magnetic_order": "none"}, "notes_on_the_results": {"notes": ["By Löwdin's projections, Sb's p orbital along the axis of Vzz holds 1.63 electrons, and the two across it 1.60 each on average. These counts move charge from anions to cations, so they compare only between sites with like neighbours, and to about 0.03 electron. In our tests an imbalance of under 0.2 electron followed the gradient poorly.", "Where the asymmetry is near 1, Vzz's sign and axis say little."]}, "run_times": {"this_property": ["r²SCAN+rVV10 single point with electric field gradients (11 atoms, 120 k-points): 39 s on 4 vCPUs (Intel Xeon).", "r²SCAN+rVV10 single point (11 atoms, 120 k-points): 24 s on 4 vCPUs (AMD EPYC).", "Together these used 4.2 vCPU-minutes."]}}